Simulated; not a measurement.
{"formula": "ScNbB4", "space_group": "Immm", "property": "relaxed structure and formation energy", "method": {"name": "r²SCAN", "program": "dft", "known_error": "On alloys and other crystals with few anions or none in our tests, it missed measured formation enthalpies by 0.05 eV per atom and volumes by 1.5% on average. Its competing phases and elements may have used one too. Put on one zero, their energies agreed within 0.13 meV per atom in nine of ten, but about one magnetic run in fifty ended in another state."}, "notes": ["A learned potential took the relaxation's first steps, and DFT finished it. No distortion of lower symmetry was looked for, except any that an order of spins or orbitals brings, so the crystal may be unstable against one.", "The hull is built from a list of measured and predicted phases of these elements, in the same method. Most of those were relaxed by a learned potential and then loosely by DFT, which in a few left the potential's cell as it was.", "In our tests the cohesive energies of 22 transition metals missed by 0.4 eV per atom on average, and a compound carries its elements' errors in proportion.", "The states at the Fermi level are averaged over about 0.1 eV."], "values": {"formation_energy_eV_per_atom": -0.955, "energy_above_hull_meV_per_atom": 16, "cohesive_energy_eV_per_atom": 6.83, "band_gap_eV": 0.0, "states_at_fermi_level_per_eV_per_atom": 0.13, "unenhanced_sommerfeld_coefficient_mJ_per_K2_per_mol_of_atoms": 0.3, "density_g_per_cm3": 5.3, "volume_Å3_per_atom": 9.46, "magnetic_order": "none", "dimensions_of_bonding": 3, "is_polar": false, "nearest_neighbours_Å": {"B–B": 1.77, "Sc–B": 2.46, "Nb–B": 2.47}, "neighbours": {"Sc": "12 B (8 at 2.46 and 4 at 2.48 Å), 6 Nb (4 at 3.10 and 2 at 3.41 Å) and 2 Sc at 3.10 Å", "Nb": "12 B at 2.47 Å, 6 Sc (4 at 3.10 and 2 at 3.41 Å) and 2 Nb at 3.10 Å", "B": "3 B (1 at 1.77 and 2 at 1.80 Å), 3 Sc (2 at 2.46 and 1 at 2.48 Å) and 3 Nb at 2.47 Å"}, "lowest_mixture_of_other_formulas": [{"formula": "Sc2NbB6", "space_group": "P6/mmm", "share_of_atoms": 0.5, "formation_energy_eV_per_atom": -0.956, "structure_is_from": "Alexandria"}, {"formula": "ScNb2B6", "space_group": "P6/mmm", "share_of_atoms": 0.5, "formation_energy_eV_per_atom": -0.899, "structure_is_from": "Alexandria"}], "energy_above_that_mixture_meV_per_atom": -27}, "structure": {"cell": {"a": 3.1, "b": 5.367, "c": 6.822}, "sites": [["Sc", "2a", 0, 0, 0], ["Nb", "2c", 0.5, 0.5, 0], ["B", "8l", 0, 0.3347, 0.2512]], "relaxed_in": "r²SCAN", "before_relaxation": {"source": "a calculated one, made by putting other elements into a structure from the Materials Project or the Crystallography Open Database and relaxing it with the learned potential PET-OMat", "space_group": "Immm", "cell": {"a": 3.117, "b": 5.389, "c": 6.819}, "sites": [["Sc", "2a", 0, 0, 0], ["Nb", "2c", 0.5, 0.5, 0], ["B", "8l", 0, 0.3347, 0.2513]]}}, "notes_on_the_results": {"notes": ["The formation energy is relative to hcp Sc (ferromagnetic in r²SCAN, unlike the real metal; the moments lower it by about 40 meV per atom), bcc Nb and α-rhombohedral B.", "The crystal lies 16 meV per atom above another structure of this formula, one from our own calculations in space group P6/mmm. That structure has a formation energy of −0.970 eV per atom and 9.5 Å³ per atom, and is listed with 18 atoms in its primitive cell. On its own mesh of k-points, that structure's gap is zero in r²SCAN.", "The relaxed crystal is itself among the listed phases, one from Alexandria.", "No lower state came from starting with parallel spins.", "Its electrons could fill whole bands, but these overlap the next by at least 0.87 eV."]}, "run_times": {"relaxation_and_ground_state": ["r²SCAN single point, 5 runs (6 atoms): from 6 s (576 k-points, light settings) to 17 s (576 k-points, spin-polarised, light settings) on 4 vCPUs (AMD EPYC), summing to 59 s.", "r²SCAN relaxation (6 atoms, 720 k-points, 7 steps): 15 s on 4 vCPUs (AMD EPYC).", "r²SCAN single point with band energies (6 atoms, 864 k-points, bands at 597 k-points): 6 s on 16 vCPUs (AMD EPYC).", "Together these used 6.5 vCPU-minutes."]}}